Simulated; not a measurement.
{"formula": "NaNbO3", "space_group": "Pmc2_1", "property": "orbital make-up of the electronic states", "method": {"name": "r²SCAN, with Löwdin's projections of the states", "program": "our DFT code", "known_error": "In our tests on 61 crystals, our DFT code and VASP agreed within 0.05 eV on a centre and 1 point on a share nine times in ten, but another choice of orbitals often changes a share by 10 to 60% of itself, and typically moves a centre by 0.1 eV, or by 0.3 for an early metal's d and 0.7 for a metal's p."}, "notes": ["Our DFT code projects the states on free atoms' orbitals, made orthogonal by Löwdin's method, and our own script averages over energy, so counts and shares are approximate.", "A shell's centre is the mean energy of the middle 80% of its filled states, over all its element's atoms, and its marks are the means around their 10% and 90% points. Its count includes its share of the bonds, so a formally empty shell has one too.", "What a shell has below the lowest energy that is counted, as in the 2s bands of N, O and F, is left out, so its count can be short.", "Energies are from the valence-band top, and states are counted down to −12 eV. A shell may have gaps between its marks, so its centre is a mean and needn't be a level. Weight in a distant band can pull a mark far out, and the centre too.", "The shares of the highest filled and the lowest empty state are means over any states that are degenerate with them. Those within 0.3 eV can differ, since a flatter band nearby can outweigh that state.", "The rest of the states lies in shells that aren't named, such as most elements' outer s, or in no orbital, as between the atoms. Most metals' empty p shells aren't projected on, so their neighbours' counts and shares take in part of that weight.", "The remaining notes are on the crystal's structure and ground state.", "The gap in r²SCAN is typically 20 to 30% too narrow, by our tests."], "structure": {"cell": {"a": 7.735, "b": 5.51, "c": 5.579}, "sites": [["Na", "2a", 0, 0.2392, 0], ["Na", "2b", 0.5, 0.2405, 0.0354], ["Nb", "4c", 0.2506, 0.2564, 0.5156], ["O", "2a", 0, 0.1854, 0.4886], ["O", "2b", 0.5, 0.3172, 0.4646], ["O", "4c", 0.2174, 0.4591, 0.1947], ["O", "4c", 0.2847, 0.0417, 0.7726]], "relaxed_in": "r²SCAN", "starting_structure": "a calculated one from the Materials Project"}, "values": {"filled_shells": {"Nb 4d": {"electrons_per_atom": 2.5, "centre_eV": -3.5, "lower_mark_eV": -4.8, "upper_mark_eV": -1.8}, "O 2p": {"electrons_per_atom": 4.9, "centre_eV": -2.06, "lower_mark_eV": -4.3, "upper_mark_eV": -0.5}}, "shares_within_0.3_eV_of_the_valence_band_top_percent": {"O 2p": 98, "the rest": 1}, "shares_within_0.3_eV_of_the_conduction_band_bottom_percent": {"Nb 4d": 88, "O 2p": 11, "the rest": 1}, "shares_of_the_highest_filled_state_percent": {"O 2p": 99, "the rest": 1}, "shares_of_the_lowest_empty_state_percent": {"Nb 4d": 93, "O 2p": 7, "the rest": 1}}, "ground_state": {"method": "r²SCAN", "program": "our DFT code", "energy_above_hull_meV_per_atom": 0, "magnetic_order": "none"}, "run_times": {"this_property": ["Our DFT code, r²SCAN single point with density of states (20 atoms, 100 k-points, 700-point k-mesh for the density of states): 35 s on 16 vCPUs (AMD EPYC)."]}}